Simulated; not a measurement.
{"formula": "Rb4AgAuP2", "space_group": "C2/m", "property": "spin–orbit splittings at the band edges", "method": {"name": "r²SCAN with spin–orbit coupling", "program": "dft", "known_error": "In our tests on 11 semiconductors with no atom heavier than tellurium, r²SCAN's split-off energies were typically 5% under the measured ones (in Carrier and Wei, arXiv:cond-mat/0403409), while its gaps are usually too narrow, and its spin splittings have had only one test against measurement (Sakano et al., arXiv:1205.3005)."}, "notes": ["The bands, and so the gap, were made self-consistent with spin–orbit coupling, with no atom moved.", "The crystal has an inversion, which with time reversal keeps every level twofold, so no band's spins are split.", "The remaining notes are on the crystal's structure and ground state.", "The gap in r²SCAN+rVV10 is typically 20 to 30% too narrow, by our tests."], "values": {"r²SCAN_gap_without_the_coupling_eV": 1.23, "r²SCAN_gap_with_the_coupling_eV": 1.19, "valence_top_at": "Γ", "conduction_bottom_at": "Γ", "valence_spin_splitting_meV": 0, "valence_spin_splitting_coefficient_α_eV_Å": 0, "conduction_spin_splitting_meV": 0, "conduction_spin_splitting_coefficient_α_eV_Å": 0}, "structure": {"cell": {"a": 7.737, "b": 10.207, "c": 6.114, "beta": 90.44}, "sites": [["Rb", "8j", 0.1426, 0.3294, 0.7475], ["Ag", "2a", 0, 0, 0], ["Au", "2c", 0, 0, 0.5], ["P", "4i", 0.2433, 0, 0.7479]], "relaxed_in": "r²SCAN+rVV10", "starting_structure": "a calculated one from the Open Quantum Materials Database"}, "ground_state": {"method": "r²SCAN+rVV10", "program": "dft", "energy_above_hull_meV_per_atom": 0, "magnetic_order": "none"}, "notes_on_the_results": {"notes": ["Without the coupling, neither edge is a threefold level that lies clear of the other bands, so no split-off energy is given."]}, "run_times": {"this_property": ["r²SCAN single point, 2 runs (8 atoms): 10 s (36 k-points) and 25 s (150 k-points) on 4 vCPUs (Intel Xeon).", "r²SCAN single point with band energies, 2 runs (8 atoms, 36 k-points): 14 s (bands at 5 k-points) and 25 s (bands at 100 k-points) on 4 vCPUs (Intel Xeon).", "r²SCAN+SOC single point with band energies (8 atoms, 36 k-points, with a search for the band edges over many further k-points): 16 s on 16 vCPUs (Intel Xeon).", "Together these used 9.2 vCPU-minutes."]}}